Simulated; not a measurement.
{"formula": "Cu2CdSiS4", "space_group": "Pmn2_1", "property": "point defect", "of": {"defect": "Cu on Cd's site"}, "method": {"name": "r²SCAN supercell at one k-point, searched from several starting structures in PBEsol, corrected for its size, and set against HSE06's band edges", "program": "VASP 6.6.1, with our DFT code for the band edges and the permittivity, and pydefect 0.10.1 for the correction", "known_error": "This sort of defect wasn't checked systematically, but donors' levels deeper than 0.1 eV were 0.4 eV from measured ones on average, and anion vacancies' 0.6 eV; formation energies were 0.5 eV off for Schottky and Frenkel pairs, nearly all in halides, and a like calculation of neutral oxygen vacancies was 0.8 eV off."}, "notes": ["Charges from +1 to −3 were calculated, in a supercell of 64 atoms whose images lie 11.8 Å apart. There, at one mean-value k-point, away from Γ, VASP relaxed 13 defect structures with PBEsol, and then, with r²SCAN, the best at each charge that the defect held. A relaxation stops, often at its first step in the second functional, once it is predicted to gain under 4 meV more in the first or 8 meV in the second, and that gain is counted. One that runs out of steps may have up to 50 meV left. The size correction (after Kumagai and Oba) uses a static permittivity of 8.5 to 9.7 by axis.", "Where Cu has a partly filled d or f shell, its levels are less sure, since r²SCAN misplaces such a shell.", "Only the nearest neighbours are listed, so longer bonds may be left out.", "The remaining notes are on the crystal's structure and ground state.", "r²SCAN puts Cu's and Ag's filled d levels too high, so such a compound's gap is typically 0.6 to 1.1 eV too narrow, and can close."], "structure": {"cell": {"a": 7.611, "b": 6.44, "c": 6.239}, "sites": [["Cu", "4b", 0.2484, 0.1752, 0], ["Cd", "2a", 0, 0.3468, 0.4969], ["Si", "2a", 0, 0.6809, 0.9934], ["S", "2a", 0, 0.359, 0.9042], ["S", "2a", 0, 0.7086, 0.3361], ["S", "4b", 0.2238, 0.8405, 0.8653]], "relaxed_in": "r²SCAN", "starting_structure": "a calculated one from the Materials Project"}, "values": {"host_band_gap_eV": 2.33, "stable_charges": [0, -1], "transition_levels": [{"charges": "0/-1", "above_valence_band_eV": 0.13, "below_conduction_band_eV": 2.2, "kind": "shallow acceptor"}], "formation_energy_with_fermi_level_at_valence_band_top_eV": {"0": 0.94, "-1": 1.07}, "formation_energy_with_fermi_level_in_mid_gap_eV": -0.09, "growth_for_these_energies": {"favours_the_defect": "most", "chemical_potentials_from_elements_at_0_K_eV": {"Cu": 0.0, "Cd": -0.84}, "in_equilibrium_with": ["solid Cu₃SiS₄ from Alexandria"]}, "opposite_growth": {"chemical_potentials_from_elements_at_0_K_eV": {"Cu": -0.06, "Cd": -0.59}, "in_equilibrium_with": ["solid Cu₄Si from our own calculations", "solid Cd₄SiS₆ from the Materials Project", "solid Cd₂SiS₄ from Alexandria"], "adds_to_formation_energy_eV": 0.31}}, "ground_state": {"method": "r²SCAN", "program": "our DFT code", "energy_above_hull_meV_per_atom": 0, "magnetic_order": "none"}, "notes_on_the_results": {"notes": ["Aligned by the mean electrostatic potential, HSE06's valence-band top lies 0.75 eV below r²SCAN's, and its conduction-band bottom 0.14 eV above r²SCAN's, whose gap is 1.44 eV with the supercell's settings. Unless it is said below, a deep level stays put while those edges move, so its depth changes by that edge's shift.", "The level (0/−1) is shallow: no deeper state of its hole was found by a search that began in PBEsol, and a hydrogen-like model with a calculated band mass of 0.82 free-electron masses binds it by roughly 0.13 eV.", "At a charge of −1, it has 4 S at 2.32 to 2.39 Å, where Cd had 4 S at 2.55 Å.", "With the Fermi level less than 1.26 eV below the conduction-band bottom its energy is below zero, so it would form until it had pushed the Fermi level back."]}, "run_times": {"this_property": ["Our DFT code, r²SCAN single point (16 atoms, 36 k-points): 34 s on 4 vCPUs (Intel Xeon).", "Our DFT code, HSE06 single point with band energies (16 atoms, 54 k-points, bands at 1 k-point): 2.4 min on 16 vCPUs (Intel Xeon).", "Our DFT code, r²SCAN single point with band energies (16 atoms, 64 k-points, bands at 4 k-points): 17 s on 4 vCPUs (AMD EPYC).", "Our DFT code, r²SCAN DFPT Γ-point phonons, permittivity and Born charges with their ground state (16 atoms, 72 k-points, 72-point k-mesh for the density and further k-points of its own for the field's response): 86 s on 16 vCPUs (AMD EPYC).", "pydefect, finite-size charge corrections, 12 runs: 2 to 3 s each on 4 vCPUs (AMD EPYC), summing to 34 s.", "Its runs, timed or not, include those on the perfect crystal, and any on an element, but not those behind its hull of competing phases."]}}